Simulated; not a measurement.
{"material": "amorphous Si₀.₇Ge₀.₃O₂ on 4H-SiC", "family": "amorphous insulators on GaN and silicon carbide", "design": {"channel": "4H-SiC", "host": "Si", "guest": "Ge", "share": 0.3, "nitrogen": 0}, "what": "one cell of amorphous Si₀.₇Ge₀.₃O₂", "formula": "Ge12O80Si28", "method": "Quenched from the melt with the learned potential PET-MAD, which also gave the vibrations, and relaxed with its cell in r²SCAN (our DFT code). The gap with vibrations is from one snapshot, so its difference from the gap at rest is noisy. A gap is at Γ. It passes over one filled level for every 20 anions, and up to as many empty ones that are spread over fewer than ten atoms. The optical permittivity is from r²SCAN in VASP.", "check_against_measurements": {"summary": "Barriers for holes were compared with 18 photoemission values from three groups, mostly of simple oxides on GaN. A change of insulator within one group's values was 0.63 eV off, against 1.03 eV for predicting no change, but among the metal oxides alone it was hardly better than predicting no change. Barriers for electrons failed the same check (1.6 eV off, no better than no change), and oxynitrides, the interface's own dipole and the other properties are unchecked.", "properties": {"barrier for holes": {"bar": "missed, with an error in a change of 0.63 eV, where 0.5 was allowed and predicting no change gives 1.03", "least_change_taken_as_resolved": "0.65 eV"}}, "failed": {"barrier for electrons": "an error in a change of 1.63 eV, against a bar of 0.50 and 1.60 for predicting no change"}}, "known_limit": "Against 12 measured cases on GaN and SiC, ten of this method's conduction edges were within about 0.8 eV, as often high as low. MgO's was about 3 eV too low, and that of an oxide of Al and Ti 1.5 eV too high. So a change in the barrier for electrons between insulators was no better than predicting none.", "caveats": ["By our own rule, a cell is partly crystallised if its cations' strongest Bragg peak is over half a perfect crystal's. Glassy ones have 0.15 to 0.4 of it, and some lie between.", "The hybrid's gaps of these glasses can miss those of real films by about 2 eV either way. Silica's is 9.9 eV against a measured 8.9 (Afanas'ev and Stesmans, 2000), and MgO's barriers on GaN are 2.3 eV for holes and 0.1 for electrons, against a measured 1.2 and 2.8 (Supardan and colleagues, 2019)."], "quench_ps": 13.8, "partly_crystallised": false, "density_g_cm3": 2.546, "optical_permittivity_zz": 2.176, "gap_ev": {"r2scan": 3.855, "hse06": 5.078, "dielectric_dependent_pbe0": 8.141, "dielectric_dependent_pbe0_with_vibrations": 7.959}, "cations": {"Ge": {"anions_around": 4.083, "median_bond_angstrom": 1.74}, "Si": {"anions_around": 4.0, "median_bond_angstrom": 1.621}}, "largest_force_left_ev_angstrom": 0.041, "structure_from_learned_potential": {"lattice_angstrom": [[12.499, 0.0, 0.0], [0.0, 12.499, 0.0], [0.0, 0.0, 12.499]], "sites_fractional": [["O", 0.9756, 0.0348, 0.0193], ["Si", 0.9717, 0.0984, 0.9086], ["Si", 0.1591, 0.9217, 0.3873], ["Ge", 0.0892, 0.4887, 0.3769], ["O", 0.3057, 0.7647, 0.6318], ["O", 0.0005, 0.2265, 0.9193], ["O", 0.1468, 0.4878, 0.7363], ["O", 0.6633, 0.7852, 0.5466], ["O", 0.0374, 0.1142, 0.2444], ["Si", 0.2106, 0.6918, 0.3303], ["O", 0.027, 0.9294, 0.3922], ["Si", 0.7873, 0.463, 0.1722], ["O", 0.2419, 0.3545, 0.6098], ["O", 0.5855, 0.0498, 0.9857], ["Si", 0.9687, 0.3113, 0.8286], ["Si", 0.745, 0.054, 0.4072], ["O", 0.8341, 0.1392, 0.1325], ["Si", 0.1834, 0.3334, 0.2275], ["O", 0.6161, 0.7545, 0.7521], ["Si", 0.705, 0.5257, 0.3949], ["O", 0.4115, 0.5395, 0.0956], ["O", 0.2229, 0.249, 0.3214], ["O", 0.3213, 0.5532, 0.593], ["O", 0.9945, 0.6571, 0.7482], ["O", 0.776, 0.9652, 0.0359], ["O", 0.7851, 0.506, 0.2929], ["Si", 0.7415, 0.2262, 0.1174], ["O", 0.6087, 0.4396, 0.4046], ["Si", 0.6673, 0.5431, 0.9798], ["O", 0.8567, 0.0904, 0.3559], ["O", 0.6974, 0.5297, 0.1053], ["O", 0.6573, 0.0047, 0.3276], ["Si", 0.561, 0.2216, 0.711], ["O", 0.9143, 0.4715, 0.6592], ["O", 0.6373, 0.8628, 0.9283], ["O", 0.2, 0.8938, 0.5068], ["O", 0.4722, 0.6813, 0.5222], ["O", 0.8019, 0.7484, 0.8433], ["Ge", 0.9367, 0.7308, 0.8536], ["Si", 0.3716, 0.0456, 0.1441], ["O", 0.3778, 0.3852, 0.9547], ["O", 0.0502, 0.0475, 0.8194], ["O", 0.2804, 0.6852, 0.438], ["Si", 0.3476, 0.5267, 0.2094], ["Si", 0.6341, 0.8429, 0.6581], ["O", 0.7825, 0.5163, 0.499], ["Ge", 0.1773, 0.1324, 0.2459], ["Ge", 0.577, 0.7361, 0.4485], ["Si", 0.3452, 0.6732, 0.5473], ["O", 0.8436, 0.3003, 0.7991], ["O", 0.476, 0.3109, 0.7538], ["O", 0.2803, 0.6345, 0.2356], ["O", 0.73, 0.9201, 0.7026], ["Ge", 0.0132, 0.5217, 0.74], ["O", 0.2497, 0.2994, 0.8099], ["O", 0.2067, 0.0344, 0.3534], ["Si", 0.1788, 0.359, 0.7212], ["Ge", 0.5599, 0.9271, 0.2647], ["O", 0.6426, 0.2739, 0.6249], ["O", 0.7786, 0.9663, 0.4982], ["O", 0.5284, 0.822, 0.3508], ["O", 0.7323, 0.2563, 0.9906], ["Ge", 0.3817, 0.289, 0.8559], ["Ge", 0.9014, 0.521, 0.9732], ["O", 0.4896, 0.29, 0.3225], ["Si", 0.2479, 0.8821, 0.6241], ["Si", 0.7476, 0.2248, 0.5652], ["O", 0.9854, 0.4576, 0.4652], ["O", 0.9802, 0.4437, 0.8715], ["O", 0.6543, 0.6428, 0.3809], ["O", 0.5277, 0.9128, 0.6379], ["O", 0.4107, 0.3969, 0.4836], ["O", 0.6385, 0.179, 0.8072], ["O", 0.1864, 0.8173, 0.3109], ["O", 0.904, 0.9447, 0.1985], ["Si", 0.4656, 0.4408, 0.0306], ["Ge", 0.9631, 0.0163, 0.305], ["O", 0.7761, 0.5072, 0.9142], ["O", 0.4379, 0.9887, 0.2415], ["O", 0.641, 0.6633, 0.9469], ["O", 0.9012, 0.482, 0.1052], ["O", 0.4582, 0.9815, 0.8248], ["Si", 0.0376, 0.9349, 0.7552], ["O", 0.2451, 0.047, 0.1544], ["Ge", 0.512, 0.2478, 0.1925], ["Ge", 0.7608, 0.2041, 0.8647], ["O", 0.0562, 0.3081, 0.7321], ["Si", 0.4518, 0.999, 0.6967], ["O", 0.4154, 0.1663, 0.9096], ["Si", 0.8735, 0.0202, 0.099], ["O", 0.7001, 0.1633, 0.462], ["O", 0.5222, 0.3623, 0.1152], ["O", 0.3958, 0.9911, 0.028], ["O", 0.3323, 0.9767, 0.6535], ["Si", 0.4851, 0.4076, 0.3774], ["O", 0.961, 0.6467, 0.9648], ["O", 0.0974, 0.6252, 0.3461], ["Si", 0.8797, 0.4395, 0.5362], ["O", 0.5625, 0.4761, 0.9507], ["O", 0.9991, 0.8522, 0.8499], ["O", 0.2138, 0.4616, 0.4341], ["O", 0.8468, 0.0937, 0.8658], ["Si", 0.6499, 0.9438, 0.027], ["O", 0.0788, 0.4056, 0.2671], ["O", 0.2732, 0.4226, 0.1958], ["Ge", 0.8209, 0.9948, 0.6276], ["O", 0.7694, 0.3368, 0.1773], ["O", 0.9486, 0.9497, 0.6613], ["Si", 0.6749, 0.7579, 0.8672], ["O", 0.6333, 0.1809, 0.1727], ["O", 0.834, 0.3179, 0.538], ["O", 0.4351, 0.5022, 0.3033], ["Si", 0.2978, 0.4415, 0.5292], ["O", 0.8079, 0.1348, 0.6412], ["O", 0.4937, 0.1192, 0.6675], ["Si", 0.464, 0.049, 0.935], ["O", 0.1493, 0.8923, 0.7089], ["O", 0.4106, 0.1705, 0.1427], ["O", 0.1573, 0.2458, 0.1382], ["O", 0.6077, 0.8917, 0.138]]}, "structure_after_r2scan": {"lattice_angstrom": [[12.019, 0.257, 0.016], [0.257, 12.542, 0.05], [0.016, 0.05, 12.718]], "sites_fractional": [["O", 0.9938, 0.0282, 0.9982], ["Si", 0.9808, 0.0947, 0.8913], ["Si", 0.1525, 0.9224, 0.3902], ["Ge", 0.0932, 0.4923, 0.3919], ["O", 0.3264, 0.7657, 0.622], ["O", 0.0101, 0.2211, 0.9009], ["O", 0.1431, 0.491, 0.7225], ["O", 0.6684, 0.7784, 0.5614], ["O", 0.0143, 0.1338, 0.283], ["Si", 0.2074, 0.6918, 0.3374], ["O", 0.0147, 0.9325, 0.3952], ["Si", 0.7998, 0.4597, 0.1657], ["O", 0.254, 0.3552, 0.6065], ["O", 0.5852, 0.0531, 0.9923], ["Si", 0.9695, 0.3106, 0.8168], ["Si", 0.7199, 0.0551, 0.405], ["O", 0.8535, 0.1381, 0.1137], ["Si", 0.172, 0.3375, 0.2355], ["O", 0.6142, 0.7684, 0.7688], ["Si", 0.7206, 0.5285, 0.3835], ["O", 0.4055, 0.536, 0.0977], ["O", 0.2187, 0.2497, 0.3242], ["O", 0.3289, 0.5523, 0.5907], ["O", 0.9717, 0.659, 0.7422], ["O", 0.7864, 0.961, 0.0355], ["O", 0.803, 0.5043, 0.2836], ["Si", 0.7526, 0.2254, 0.11], ["O", 0.6228, 0.4447, 0.3905], ["Si", 0.6643, 0.5412, 0.9816], ["O", 0.8097, 0.043, 0.3132], ["O", 0.701, 0.528, 0.1042], ["O", 0.5987, 0.03, 0.3582], ["Si", 0.5563, 0.2244, 0.7088], ["O", 0.8967, 0.474, 0.6657], ["O", 0.6219, 0.8575, 0.9605], ["O", 0.1995, 0.8963, 0.5072], ["O", 0.4902, 0.6629, 0.5165], ["O", 0.7967, 0.7531, 0.8805], ["Ge", 0.9347, 0.7314, 0.8557], ["Si", 0.3561, 0.0414, 0.1466], ["O", 0.3664, 0.3964, 0.9497], ["O", 0.0558, 0.0412, 0.7989], ["O", 0.2918, 0.6856, 0.435], ["Si", 0.3408, 0.5219, 0.2102], ["Si", 0.639, 0.844, 0.6678], ["O", 0.7949, 0.5166, 0.4885], ["Ge", 0.1595, 0.1393, 0.2555], ["Ge", 0.592, 0.7345, 0.4543], ["Si", 0.3585, 0.6684, 0.5425], ["O", 0.8384, 0.3012, 0.7948], ["O", 0.4729, 0.3183, 0.755], ["O", 0.2681, 0.6297, 0.2389], ["O", 0.7425, 0.9152, 0.7041], ["Ge", 0.0036, 0.5248, 0.7361], ["O", 0.2434, 0.3032, 0.8059], ["O", 0.1998, 0.0324, 0.3519], ["Si", 0.1785, 0.3621, 0.7104], ["Ge", 0.5443, 0.9321, 0.2776], ["O", 0.6382, 0.2709, 0.6199], ["O", 0.763, 0.9722, 0.4976], ["O", 0.5336, 0.8233, 0.3626], ["O", 0.7306, 0.2578, 0.9865], ["Ge", 0.3777, 0.2971, 0.8571], ["Ge", 0.911, 0.5197, 0.9683], ["O", 0.5043, 0.2894, 0.3209], ["Si", 0.2541, 0.8785, 0.6204], ["Si", 0.7517, 0.2256, 0.5625], ["O", 0.007, 0.4516, 0.494], ["O", 0.9831, 0.4396, 0.8634], ["O", 0.6748, 0.6506, 0.3763], ["O", 0.5328, 0.9226, 0.6443], ["O", 0.4309, 0.3963, 0.4839], ["O", 0.6356, 0.1775, 0.8036], ["O", 0.1799, 0.8169, 0.3164], ["O", 0.9472, 0.9478, 0.1786], ["Si", 0.4586, 0.4369, 0.0304], ["Ge", 0.9514, 0.014, 0.2995], ["O", 0.7787, 0.5134, 0.9142], ["O", 0.4098, 0.9582, 0.2342], ["O", 0.6201, 0.658, 0.9481], ["O", 0.9154, 0.477, 0.0969], ["O", 0.4551, 0.9944, 0.8284], ["Si", 0.0397, 0.926, 0.7444], ["O", 0.2246, 0.059, 0.1551], ["Ge", 0.5161, 0.2398, 0.1948], ["Ge", 0.7591, 0.2056, 0.8626], ["O", 0.0535, 0.3109, 0.7162], ["Si", 0.4478, 0.0066, 0.7014], ["O", 0.4143, 0.1783, 0.92], ["Si", 0.8938, 0.017, 0.0832], ["O", 0.7157, 0.1749, 0.4522], ["O", 0.5081, 0.347, 0.1092], ["O", 0.3843, 0.0006, 0.0274], ["O", 0.3273, 0.9781, 0.6565], ["Si", 0.4969, 0.4068, 0.3728], ["O", 0.9792, 0.6389, 0.9548], ["O", 0.0929, 0.6299, 0.3678], ["Si", 0.8847, 0.4369, 0.5436], ["O", 0.5639, 0.4661, 0.9567], ["O", 0.9927, 0.8524, 0.8403], ["O", 0.23, 0.4616, 0.4297], ["O", 0.8484, 0.0928, 0.8603], ["Si", 0.6535, 0.9488, 0.0422], ["O", 0.0699, 0.4172, 0.2822], ["O", 0.2663, 0.4191, 0.1961], ["Ge", 0.8214, 0.9926, 0.6206], ["O", 0.7809, 0.3343, 0.1693], ["O", 0.9562, 0.9433, 0.6449], ["Si", 0.6628, 0.7612, 0.8872], ["O", 0.6463, 0.1781, 0.1705], ["O", 0.8399, 0.3174, 0.5431], ["O", 0.4344, 0.4972, 0.3], ["Si", 0.3118, 0.441, 0.5283], ["O", 0.8112, 0.1317, 0.6365], ["O", 0.4821, 0.1271, 0.6695], ["Si", 0.4604, 0.0566, 0.9397], ["O", 0.1547, 0.871, 0.706], ["O", 0.4137, 0.1549, 0.1657], ["O", 0.1293, 0.2539, 0.1526], ["O", 0.6236, 0.9164, 0.1625]]}, "run_times": ["r²SCAN and HSE06 on the channel's crystal in our DFT code (8 atoms): 8 s on 16 vCPUs (Intel Xeon).", "melt, quench and vibrations of the glass with PET-MAD, 6 runs (120 atoms): 1,180 to 2,224 s each on 4 vCPUs (AMD EPYC, Intel Xeon).", "r²SCAN relaxation of the glass in our DFT code, 6 runs (120 atoms): 95 to 246 s each on 16 vCPUs (AMD EPYC, Intel Xeon).", "levels of the glass in our DFT code, once with HSE06 and twice with dielectric-dependent PBE0, 6 runs (120 atoms): 286 to 622 s each on 16 vCPUs (AMD EPYC).", "melt and quench of the insulator on the channel with PET-MAD, 10 runs (288 atoms): 823 to 2,573 s each on 16 vCPUs (AMD EPYC, Intel Xeon).", "r²SCAN relaxation of the stack in our DFT code, 10 runs (384 atoms): 162 to 491 s each on 16 vCPUs (AMD EPYC, Intel Xeon)."]}